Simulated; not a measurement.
{"formula": "BaMgZn2Ga2", "space_group": "P-3m1", "property": "plasma frequency and Fermi velocity", "method": {"name": "r²SCAN", "program": "The DFT code and BoltzTraP2 26.3.1", "known_error": "In our tests on 28 metals, its plasma frequencies missed the measured ones by 13% in the median and were mostly too high, most of all in the magnets Fe and FeSn, at 1.7 and 2.6 times the measured."}, "notes": ["BoltzTraP2 interpolated the bands from 202 irreducible k-points. The sums over the Fermi surface are at 300 K, without spin–orbit coupling. The plasma frequency is Drude's, unscreened. All electrons are taken to have one mean free path λ, which isn't calculated. Correlations that make electrons heavier are left out."], "values": {"plasma_frequency_eV": 4.6, "rms_fermi_velocity_1e5_m_per_s": 6.44, "resistivity_times_mean_free_path_1e-16_ohm_m2": 15.9, "lowest_plasma_frequency_eV": 3.84, "highest_plasma_frequency_eV": 4.94, "resistivity_times_mean_free_path_along_best_axis_1e-16_ohm_m2": 14.4, "resistivity_times_mean_free_path_along_worst_axis_1e-16_ohm_m2": 20.3}, "structure": {"cell": {"a": 4.404, "c": 7.901}, "sites": [["Ba", "1a", 0, 0, 0], ["Mg", "1b", 0, 0, 0.5], ["Zn", "2d", "1/3", "2/3", 0.3226], ["Ga", "2d", "1/3", "2/3", 0.6979]], "relaxed_in": "r²SCAN", "starting_structure": "a calculated one from the Alexandria database"}, "ground_state": {"method": "r²SCAN", "program": "dft", "energy_above_hull_meV_per_atom": 28, "magnetic_order": "none"}, "notes_on_the_results": {"notes": ["The plasma frequency is 4.94 eV in the ab plane and 3.84 along c, with a root mean square of 4.60. On their own k-mesh, these sums have 0.43 states per eV and atom at the Fermi level.", "The resistivity times λ is 14.4 × 10⁻¹⁶ Ω m² in the ab plane and 20.3 along c, with a harmonic mean of 15.9."]}, "run_times": {"this_property": ["r²SCAN single point with band energies, 2 runs (6 atoms, 375 k-points): 15 s (bands at 76 k-points) and 16 s (bands at 202 k-points) on 4 vCPUs (AMD EPYC).", "r²SCAN single point with band energies (6 atoms, 375 k-points, bands at 320 k-points): 9 s on 16 vCPUs (AMD EPYC).", "BoltzTraP2, band interpolation and Boltzmann transport, 2 runs (6 atoms, 6 bands): 10 s (76 irreducible k-points) and 13 s (202 irreducible k-points) on 4 vCPUs (AMD EPYC).", "Together these used 6.0 vCPU-minutes."]}}